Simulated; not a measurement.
{"formula": "CsTl2AcBr6", "space_group": "R3", "property": "electric field gradients and quadrupole couplings", "method": {"name": "r²SCAN+rVV10", "program": "dft", "known_error": "In our tests on 74 crystals, 83 quadrupole couplings of various elements lay typically 10% from the measured ones, and within 25% four times in five, though small ones can be far off."}, "notes": ["The gradients are for atoms at rest. Vzz is the tensor's principal value of largest size. A coupling is the size of eQVzz/h, for the isotope's tabulated quadrupole moment Q (Stone, IAEA, INDC(NDS)-0833, 2021). A site's number counts its element's sites in the structure's order.", "Spin–orbit coupling is left out, which can move the gradients at and beside Tl. In our tests it moved some heavy elements' by next to nothing, and Bi's in Bi₂Se₃ by over half.", "We haven't compared a gradient at Tl1, Tl2 and Ac with measurement, so the known error doesn't cover it.", "The remaining notes are on the crystal's structure and ground state.", "Without spin–orbit coupling, the gap in r²SCAN+rVV10 of a halide of Tl or Pb is typically about 10% too narrow.", "With spin–orbit coupling a gap in r²SCAN+rVV10 is usually too narrow, so it needn't be nearer the real one than the gap without."], "caution": "The crystal's structure or ground state is in some doubt; see the notes after the results.", "structure": {"cell": {"a": 8.459, "c": 20.473}, "sites": [["Cs", "3a", 0, 0, 0], ["Tl", "3a", 0, 0, 0.219], ["Tl", "3a", 0, 0, 0.7399], ["Ac", "3a", 0, 0, 0.5266], ["Br", "9b", 0.0429, 0.7071, 0.1211], ["Br", "9b", 0.0882, 0.3758, 0.292]], "relaxed_in": "r²SCAN+rVV10", "starting_structure": "a calculated one from the Alexandria database"}, "values": {"sites": {"Cs": {"Vzz_1e21_V_per_m2": 5.62, "asymmetry": 0.0, "isotope": "133Cs", "quadrupole_coupling_size_MHz": 0.466, "highest_NQR_line_MHz": 0.1}, "Tl1": {"Vzz_1e21_V_per_m2": 2.9, "asymmetry": 0.0}, "Tl2": {"Vzz_1e21_V_per_m2": 0.65, "asymmetry": 0.0}, "Ac": {"Vzz_1e21_V_per_m2": 1.23, "asymmetry": 0.0}, "Br1": {"Vzz_1e21_V_per_m2": -4.45, "asymmetry": 0.69, "Vzz_axis": "at 84° to its shortest bond (to Ac)", "isotope": "79Br", "quadrupole_coupling_size_MHz": 33.2, "highest_NQR_line_MHz": 17.9}, "Br2": {"Vzz_1e21_V_per_m2": -5.42, "asymmetry": 0.66, "Vzz_axis": "at 88° to its shortest bond (to Ac)", "isotope": "79Br", "quadrupole_coupling_size_MHz": 40.4, "highest_NQR_line_MHz": 21.6}}}, "ground_state": {"method": "r²SCAN+rVV10", "program": "dft", "energy_above_hull_meV_per_atom": 90, "magnetic_order": "none"}, "notes_on_the_results": {"notes": ["By Löwdin's projections, Br1's p orbital along the axis of Vzz holds 1.83 electrons, and the two across it 1.77 each on average; Br2's p orbital along the axis of Vzz holds 1.83 electrons, and the two across it 1.77 each on average. These counts move charge from anions to cations, so they compare only between sites with like neighbours, and to about 0.03 electron. In our tests an imbalance of under 0.2 electron followed the gradient poorly.", "The remaining notes are on the crystal's structure and ground state.", "The crystal's relaxation moved far from the starting structure."]}, "run_times": {"this_property": ["r²SCAN+rVV10 single point with electric field gradients (10 atoms, 98 k-points): 67 s on 4 vCPUs (Intel Xeon).", "r²SCAN+rVV10 single point (10 atoms, 98 k-points): 79 s on 4 vCPUs (Intel Xeon).", "Together these used 9.7 vCPU-minutes."]}}